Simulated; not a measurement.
{"formula": "Ca5Ge2As6", "space_group": "Pbam", "property": "refractive index and optical absorption", "method": {"name": "r²SCAN by independent particles, moved to HSE06's gap, without excitons, local fields, phonons or spin–orbit coupling", "program": "dft", "known_error": "In our tests on 54 crystals with direct gaps over 1.2 eV, it missed the refractive index measured below the gap by 3% on average, while Abbe numbers were about a quarter too high, and absorption near the edge was often only half the measured."}, "caution": "Some of these results are doubtful; see the notes after them.", "values": {"refractive_index_at_long_wavelengths": 3.44, "electronic_permittivity": 11.8, "refractive_index_at_589_nm": 3.59, "refractive_index_at_589_nm_by_polarisation": {"along a": 3.68, "along b": 3.57, "along c": 3.53}, "birefringence_at_long_wavelengths": 0.118, "birefringence_at_589_nm": 0.154, "abbe_number": null, "onset_of_direct_absorption_at_1_per_μm_eV": 0.74, "onset_above_band_gap_eV": 0.29, "onset_of_direct_absorption_at_10_per_μm_eV": 1.78, "direct_absorption_at_589_nm_per_μm": 16, "efficiency_of_an_ideal_solar_cell_0.5_μm_thick_by_direct_absorption_percent": 10.8}, "structure": {"cell": {"a": 11.806, "b": 13.302, "c": 4.029}, "sites": [["Ca", "2a", 0, 0, 0], ["Ca", "4g", 0.1235, 0.2405, 0], ["Ca", "4g", 0.1303, 0.5662, 0], ["Ge", "4h", 0.2144, 0.895, 0.5], ["As", "4g", 0.1313, 0.8049, 0], ["As", "4h", 0.0795, 0.3953, 0.5], ["As", "4h", 0.1709, 0.0756, 0.5]], "relaxed_in": "r²SCAN", "starting_structure": "a guess, made by putting other elements into another crystal's structure, and relaxing or resizing it with learned potentials"}, "ground_state": {"method": "r²SCAN", "program": "dft", "energy_above_hull_meV_per_atom": 26, "magnetic_order": "none"}, "notes_on_the_results": {"notes": ["Every transition is moved up by 0.27 eV, which makes the least direct gap 0.53 eV, as in HSE06. The band gap in HSE06 is 0.45 eV, and without phonons nothing is absorbed between the two.", "The transition across r²SCAN's least direct gap, at Γ, is weak: its Kane energy 2|p|²/m is 0.22 eV, as a mean over polarisations (0.00 along a, 0.00 along b and 0.65 along c). That is summed over the 2 transitions within about 0.03 eV of the lowest. The first transition at that point whose mean Kane energy is 1 eV or more lies 0.22 eV higher.", "Some polarisation reaches 1 per μm at 0.61 eV, and at 0.78 eV all of them do, a spread of 0.16 eV. By axis, it is first reached at 0.78 eV along a, 0.74 eV along b and 0.61 eV along c. In between, the strongest absorption falls back to 1.6 per μm, at 0.77 eV.", "Up to 8 eV, the mean ε₂, smoothed by 0.1 eV, has a peak of 14 at 4.3 eV.", "Light of 589 nm lies above the direct gap, so the index there is the real part of a complex one, which we haven't tested and which can change fast with the wavelength. The mean index rises by 0.2119 from 656 to 486 nm, for an Abbe number of 12.2, which doesn't count, since the crystal absorbs at or near those wavelengths.", "Sunlight (AM1.5G) offers 66.8 mA/cm² above the band gap of 0.45 eV, of which a film 500 nm thick on a mirror, with no reflection at its front, absorbs 59.4 by direct transitions. With only the radiative loss of a perfect absorber with that gap, a film's efficiency would be 10.8%. That is as uncertain as the absorption near the edge.", "The shift exceeds the gap that it corrects, so the strength of the absorption near the edge is uncertain.", "Spin–orbit coupling, which is left out, narrows the least direct gap by 0.06 eV, and may move the onsets by as much.", "The onsets share the error of HSE06's gap. In our tests on 27 semiconductors to which it gave under 1 eV, HSE06 missed the measured gap by 0.2 eV on average.", "The remaining notes are on the crystal's structure and ground state.", "In r²SCAN, a gap as narrow as this crystal's is often half the real one, or less."]}, "run_times": {"this_property": ["HSE06 single point with band energies, 2 runs (26 atoms, 24 k-points): 39 s (bands at 3 k-points) and 44 s (bands at 4 k-points) on 32 vCPUs (AMD EPYC).", "r²SCAN single point with independent-particle optics (26 atoms, 81 k-points, 334 bands, k·p interpolation between the k-points): 83 s on 16 vCPUs (AMD EPYC).", "r²SCAN single point with independent-particle optics (26 atoms, 81 k-points, 1 k-point for the optics, 83 empty bands): 32 s on 16 vCPUs (AMD EPYC).", "Together these used 75 vCPU-minutes."]}}